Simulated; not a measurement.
{"film": "amorphous In–Ga oxide (In:Ga = 1:2)", "defect": "an oxygen vacancy", "method": "Plane-wave PAW DFT in VASP 6.6.1, with the potentials In_d, Ga_d_GW, Zn, O and H, at 450 eV, in a periodic amorphous cell of about 72 metal atoms, made self-consistent at the one k-point (¼, ¼, ¼). Each run begins with a rough one in PBEsol, which in a charged cell gives a BRMIX warning, as it starts from neutral atoms. Every run is a single point at a structure that r²SCAN relaxed in our DFT code, in a cell that a learned potential had quenched. A defect's structure is a minimum from a search about one site. It needn't be the lowest there, nor its charge the stable one. The cell has one defect for about 100 O, and a uniform background cancels any charge. Its O are matched to the perfect film's by the least movement, which also names any vacant site, and a distance from the defect is from the nearest of that site and its H. r²SCAN and LAK are meta-GGAs, and HSE06 is a screened hybrid. A quadrupole coupling, as NMR sees it, is C_Q = eQV_zz/h, where V_zz is the largest principal value in size of the electric field gradient at the nucleus, with the atoms at rest and no spin. η is that tensor's asymmetry, from 0 to 1, and near 1 the sign of C_Q means little. Q is 2.85783 for ²H, −25.58 for ¹⁷O, 772 for ¹¹⁵In, 107 for ⁷¹Ga and 122 for ⁶⁷Zn, in mb (Pyykkö, Mol. Phys. 116, 1328, 2018), the last good to 8%. The cores are frozen, so their polarisation is left out. The atoms described are any H, any hydroxyl's O, the nearest metal to any H on metal and, where electrons are trapped, the nearby metal or pair of metals whose spheres gain most s electrons in r²SCAN. Beside an H, those must also match the metals that hold the electrons in our DFT code. If that leaves no O or no metal, the most changed one is added, which is that within 4 Å whose 1s level the defect moves most, up or down. In, Ga and Zn count as bonded to O within 2.65, 2.35 and 2.5 Å, and to H within 2.45, 2.2 and 2.25, and H to O within 1.3.", "film's_making": "The film is modelled by 8 cubic, periodic and stoichiometric cells of 180 atoms, with no surface and no hydrogen of their own. A learned potential cooled each from a melt, at 10 K/ps from 1,900 to 700 K, at no pressure. r²SCAN relaxed the cells to zero pressure, though a cube keeps a shear stress of about 1 GPa, and aged them: it put a vacancy (neutral, and +2) or a proton at each O, or a hydride beside each metal atom, relaxed, undid that and relaxed again, and kept any form that was over 0.04 eV lower with no O–O or metal–metal bond. A wider search can still find lower ones. A sputtered or ALD film isn't made so, and its structure may differ.", "known_errors": "Against PySCF's r²SCAN with all electrons in 11 small molecules, the gradients at In, Ga and Zn were on average 10 to 12% too small with the usual potentials, and 2 to 4% with semicore ones, which free the next s and p shells. With either they were about 4% too small at O, and 3% too large at H. In four cells of amorphous InGaZnO₄, semicore potentials raised In's by 10%, Ga's by 9% and Zn's by 4%. No value here is corrected for that. In five defects' cells with the usual potentials, a cutoff of 600 eV or four k-points moved an element's in r²SCAN by under 1% on average. No larger cell was tried, and no second code has repeated a film.", "lab_check": "Against seven measured couplings of Zn, Ga and O in crystalline oxides and hydroxides, r²SCAN's median miss was 20%, which misses our bar of 15%, LAK's 20% and HSE06's 18%. r²SCAN's were 20 to 26% too small at three Ga, 43% at the one Zn, and up to 17% too large at three O. With semicore potentials, which we tried afterwards, its median miss was 18%. We found none at In or H, or in a film.", "series": "Quadrupole couplings: oxygen vacancies in amorphous In–Ga oxide (In:Ga = 1:2)", "cell": {"name": "cell 3, site 88", "atoms_with_no_defect": "In24 Ga48 O108", "side_Å": 12.97, "film's_density_g/cm³": 5.82}, "charge": "0", "metals_about_the_vacant_site_in_the_perfect_film": "In3Ga", "atoms_within_4_Å_of_the_defect_or_described_below,_by_their_numbers_in_this_cell,_xyz_in_Å": "the vacant site: 0.00 0.00 0.00; In 5: 0.62 0.64 1.39; Ga 46: -1.61 -0.67 1.18; O 176: -0.72 -0.07 -2.11; In 17: -1.03 1.75 -1.11; In 0: 1.82 -1.13 -1.16; O 73: 2.37 -0.30 0.62; O 81: 0.47 2.54 0.35; O 134: -2.67 0.69 0.09; O 115: -1.92 -2.00 -0.11; Ga 41: -1.50 -1.74 -1.86; O 140: 1.38 -2.88 0.09; O 76: -0.90 1.95 2.56; O 124: 2.58 1.68 -1.32; O 159: -0.24 -1.78 2.84; O 151: 0.24 -2.54 -2.22; O 161: 0.42 2.77 -2.30; O 88: 1.76 -0.30 -3.16; O 110: 1.49 0.72 3.29; Ga 64: 0.03 -0.01 -3.83; Ga 60: 1.65 3.34 -0.96; O 174: -2.08 3.30 -0.01; Ga 34: -0.87 3.54 1.56; O 118: -2.78 -1.31 2.55; In 16: 1.15 -3.12 2.22", "nuclei": [{"nucleus": "¹⁷O of atom 176", "is": "the most changed O within 4 Å", "neighbours_(and_how_many_O_each_metal_has)": "Ga at 1.86 Å (4 O), Ga at 1.88 Å (4 O), In at 2.10 Å (6 O)", "from_the_defect_Å": 2.23, "in_the_perfect_film": "Ga at 1.84 Å (4 O), Ga at 1.84 Å (4 O), In at 2.14 Å (7 O)", "moved_from_there_Å": 0.59, "in_the_perfect_film_in_r²SCAN": {"C_Q_MHz": 5.65, "η": 0.27}, "C_Q_MHz": {"r²SCAN": 4.49, "LAK": 4.17, "HSE06": 4.67}, "η": {"r²SCAN": 0.17, "LAK": 0.16, "HSE06": 0.18}}, {"nucleus": "⁷¹Ga of atom 46", "is": "a metal with a share of the trapped electrons", "neighbours": "O at 1.89, 1.91 and 2.04 Å; nearest metal In at 2.59 Å", "from_the_defect_Å": 2.1, "in_the_perfect_film": "O at 1.90, 1.98, 1.99, 2.00 and 2.00 Å; nearest metal Ga at 3.22 Å", "moved_from_there_Å": 0.17, "s_electrons_gained_in_r²SCAN": 0.15, "in_the_perfect_film_in_r²SCAN": {"C_Q_MHz": 13.5, "η": 0.33}, "C_Q_MHz": {"r²SCAN": -22.9, "LAK": -24.7, "HSE06": -23.8}, "η": {"r²SCAN": 0.94, "LAK": 0.88, "HSE06": 0.93}}, {"nucleus": "¹¹⁵In of atom 5", "is": "a metal with a share of the trapped electrons", "neighbours": "O at 2.09, 2.13, 2.17 and 2.32 Å; nearest metal Ga at 2.59 Å", "from_the_defect_Å": 1.65, "in_the_perfect_film": "O at 2.07, 2.07, 2.08, 2.13 and 2.28 Å; nearest metal Ga at 3.06 Å", "moved_from_there_Å": 0.79, "s_electrons_gained_in_r²SCAN": 0.11, "in_the_perfect_film_in_r²SCAN": {"C_Q_MHz": 329, "η": 0.42}, "C_Q_MHz": {"r²SCAN": -242, "LAK": -257, "HSE06": -259}, "η": {"r²SCAN": 0.42, "LAK": 0.38, "HSE06": 0.41}}], "other_atoms_within_4_Å": {"columns": "the atom (and its neighbours), its distance from the defect in Å, C_Q in MHz in the perfect film in r²SCAN, the same here in r²SCAN, LAK and HSE06, and η here in r²SCAN", "rows": ["In 17 (6 O, was 7 O) 2.32 108 122 122 128 0.55", "In 0 (5 O, was 6 O) 2.44 -121 -244 -240 -259 0.41", "O 73 (In2Ga) 2.47 5.54 6.42 6.05 6.66 0.46", "O 81 (In2Ga2) 2.60 2.83 -2.16 -2.02 -2.21 0.90", "O 134 (InGa3) 2.75 2.86 -1.64 -1.53 -1.64 0.66", "O 115 (InGa2) 2.78 4.47 4.31 -3.98 4.48 0.92", "Ga 41 (4 O) 2.95 22.1 25.2 25.4 26.3 0.81", "O 140 (In2Ga) 3.19 4.35 4.45 4.08 4.73 0.34", "O 76 (InGa2) 3.34 3.01 -3.17 -3.06 -3.29 0.95", "O 124 (InGa2) 3.34 2.17 -2.55 -2.46 -2.61 0.85", "O 159 (In2Ga) 3.36 6.01 3.32 3.22 3.54 0.08", "O 151 (InGa3) 3.38 2.62 1.92 1.81 1.96 0.51", "O 161 (In2Ga) 3.62 4.65 4.31 4.06 4.49 0.33", "O 88 (InGa2) 3.63 4.47 4.26 4.06 4.38 0.29", "O 110 (In3Ga) 3.68 2.07 1.45 1.38 1.57 0.52", "Ga 64 (4 O) 3.83 -16.6 -21.1 -21.2 -22.1 0.47", "Ga 60 (5 O) 3.85 15.5 16.7 16.8 17.1 0.40", "O 174 (InGa3) 3.90 2.67 3.48 3.46 3.44 0.35", "Ga 34 (5 O) 3.96 10.6 11.7 11.8 12.0 0.88", "O 118 (Ga3) 3.99 5.53 5.07 4.80 5.29 0.13", "In 16 (6 O) 4.00 -262 -338 -336 -355 0.14"]}, "run_times": ["r²SCAN ground state, with core levels and field gradients, in VASP, 2 runs (179 to 180 atoms): 655 to 1,068 s each on 16 vCPUs (AMD EPYC, Intel Xeon).", "LAK ground state, with core levels and field gradients, in VASP (179 atoms): 823 s on 16 vCPUs (Intel Xeon).", "HSE06 ground state, with core levels and field gradients, in VASP (179 atoms): 4,053 s on 16 vCPUs (AMD EPYC)."]}